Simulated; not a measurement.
{"formula": "ScZrRuGa", "space_group": "P4mm", "property": "orbital make-up of the electronic states", "method": {"name": "r²SCAN, with Löwdin's projections of the states", "program": "our DFT code", "known_error": "In our tests on 61 crystals, our DFT code and VASP agreed within 0.05 eV on a centre and 1 point on a share nine times in ten, but another choice of orbitals often changes a share by 10 to 60% of itself, and typically moves a centre by 0.1 eV, or by 0.3 for an early metal's d and 0.7 for a metal's p."}, "notes": ["Our DFT code projects the states on free atoms' orbitals, made orthogonal by Löwdin's method, and our own script averages over energy, so counts and shares are approximate.", "A shell's centre is the mean energy of the middle 80% of its filled states, over all its element's atoms, and its marks are the means around their 10% and 90% points. Its count includes its share of the bonds, so a formally empty shell has one too.", "Energies are from the Fermi level, and states are counted down to −12 eV, or −17 for Sc 3d, Zr 4d, Ga 4s and Ga 4p. A shell may have gaps between its marks, so its centre is a mean and needn't be a level. Weight in a distant band can pull a mark far out, and the centre too.", "Densities of states are of both spins, and are converged to about 5%, except beside narrow peaks and in dips. Those at the Fermi level are averaged over about 0.1 eV, so beside a steep edge they take in its tail.", "The rest of the states lies in shells that aren't named, such as most elements' outer s, or in no orbital, as between the atoms. Most metals' empty p shells aren't projected on, so their neighbours' counts and shares take in part of that weight.", "The d shell of Sc is wide enough to take in part of the neighbours' states, so its weight in the filled states and at the Fermi level can be too high."], "values": {"filled_shells": {"Sc 3d": {"electrons_per_atom": 1.8, "centre_eV": -2.34, "lower_mark_eV": -4.8, "upper_mark_eV": -0.7}, "Zr 4d": {"electrons_per_atom": 3.0, "centre_eV": -2.49, "lower_mark_eV": -4.9, "upper_mark_eV": -0.6}, "Ru 4d": {"electrons_per_atom": 7.4, "centre_eV": -2.66, "lower_mark_eV": -3.8, "upper_mark_eV": -1.5}, "Ga 4s": {"electrons_per_atom": 1.2, "centre_eV": -6.9, "lower_mark_eV": -8.6, "upper_mark_eV": -3.5}, "Ga 4p": {"electrons_per_atom": 2.4, "centre_eV": -2.72, "lower_mark_eV": -5.9, "upper_mark_eV": -0.9}}, "states_at_the_fermi_level_per_eV_per_atom": 0.32, "mean_states_per_eV_per_atom_in_ranges_from_the_fermi_level": {"−1.5 to 0 eV": 0.51, "−0.3 to 0 eV": 0.21, "0 to 0.3 eV": 0.39, "0 to 1.5 eV": 0.9}, "shares_at_the_fermi_level_percent": {"Zr 4d": 34, "Ru 4d": 27, "Sc 3d": 16, "Ga 4p": 11, "Ga 4s": 5, "the rest": 7}, "states_at_the_fermi_level_per_eV_per_atom_of_its_element": {"Sc 3d": 0.2, "Zr 4d": 0.43, "Ru 4d": 0.34, "Ga 4s": 0.065, "Ga 4p": 0.15}}, "structure": {"cell": {"a": 3.274, "c": 6.637}, "sites": [["Sc", "1a", 0, 0, 0], ["Zr", "1a", 0, 0, 0.4742], ["Ru", "1b", 0.5, 0.5, 0.2364], ["Ga", "1b", 0.5, 0.5, 0.7425]], "relaxed_in": "r²SCAN", "starting_structure": "a calculated one from the Alexandria database"}, "ground_state": {"method": "r²SCAN", "program": "our DFT code", "energy_above_hull_meV_per_atom": 49, "magnetic_order": "none"}, "notes_on_the_results": {"notes": ["Within 1.5 eV of the Fermi level the density of states, per eV and atom and averaged over about 0.1 eV, is highest (1.51) at +1.15 eV. Within 1.5 eV of the Fermi level it is lowest (0.19) at −0.20 eV."]}, "run_times": {"this_property": ["Our DFT code, r²SCAN single point with density of states (4 atoms, 726 k-points, 4,000-point k-mesh for the density of states): 39 s on 4 vCPUs (AMD EPYC)."]}}